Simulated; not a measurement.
{"formula": "ScZr2Zn", "space_group": "P4mm", "property": "magnetic ground state among collinear orders", "method": {"name": "r²SCAN", "program": "dft", "known_error": "On metals with no moment on V to Ni or in an f shell in our tests, it told rightly whether a magnet has a net moment or is an antiferromagnet in 4 of 7, gave moments to 7 of 18 that have no magnetic order, and made weak magnets' moments several times too large. Its competing phases and elements may have used any of our builds. Put on one zero, their energies agreed within 0.13 meV per atom in nine of ten, but about one magnetic run in fifty ended in another state."}, "notes": ["The moments are spins alone, and a site's is that within a sphere whose radius is about 0.4 of its atom's shortest bond.", "A label such as Zr1 counts that element's sites, in the structure's order."], "caution": "Some of these results are doubtful; see the notes after them.", "values": {"magnetic_order": "ferromagnetic", "kind_of_order_is_decided_in_this_method": false, "net_moment_μB_per_formula_unit": 0.51, "magnetisation_T": 0.071, "site_moments_μB": {"Sc": 0.14, "Zr1": 0.03, "Zr2": 0.13}, "spin_polarisation_at_fermi_level_percent": -13, "list_of_orders": [{"order": "parallel spins", "energy_meV_per_magnetic_atom": 0}, {"order": "no moments", "energy_meV_per_magnetic_atom": 3.6}]}, "structure": {"cell": {"a": 3.247, "c": 8.047}, "sites": [["Sc", "1a", 0, 0, 0], ["Zr", "1a", 0, 0, 0.4399], ["Zr", "1b", 0.5, 0.5, 0.7112], ["Zn", "1b", 0.5, 0.5, 0.2151]], "relaxed_in": "r²SCAN", "starting_structure": "a calculated one from the Alexandria database"}, "ground_state": {"method": "r²SCAN", "program": "dft", "energy_above_hull_meV_per_atom": 44}, "notes_on_the_results": {"notes": ["By their coarse meshes of k-points, the list's energies can be several meV off.", "The polarisation is averaged over about 0.1 eV, and is negative since it favours the minority spin.", "The magnetic order is undecided, since the lowest states are too close to rank with confidence. One of them has no moments, and the values are for another. DFT often gives a metal weak moments that the real one lacks, so this one's may not be real.", "No state is clearly lower than this one, of those found from seven collinear starts. The list's distances and energies, per magnetic atom, are from rougher runs with fewer k-points, on the structure relaxed from parallel spins. With the two compared states relaxed and with the full k-points, the best other state lies 2.9 meV per magnetic atom higher. One rougher run, whose opposed spins are slight within the atomic spheres, ended 1.4 meV per magnetic atom below parallel spins, and isn't counted among the other states. The atoms that count as magnetic here are all of the Sc and half of the Zr."]}}